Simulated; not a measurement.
{"formula": "C15H10Cl4N2O5", "space_group": "P-1", "property": "electric field gradients and quadrupole couplings", "method": {"name": "r²SCAN+rVV10", "program": "dft", "known_error": "In our tests on 74 crystals, 83 quadrupole couplings of various elements lay typically 10% from the measured ones, and within 25% four times in five, though small ones can be far off."}, "notes": ["The gradients are for atoms at rest. Vzz is the tensor's principal value of largest size. A coupling is the size of eQVzz/h, for the isotope's tabulated quadrupole moment Q (Stone, IAEA, INDC(NDS)-0833, 2021). A site's number counts its element's sites in the structure's order.", "Our tests had no ²H, and no ¹⁴N in a molecule. Where water or a CH₃, NH₃ or NH₄ group turns, a measured coupling is an average, and can be far smaller.", "The remaining notes are on the crystal's structure and ground state.", "In a crystal of molecules, the gap in r²SCAN+rVV10 was typically 35 to 45% narrower than by G₀W₀ in our tests."], "caution": "Some of these results are doubtful; see the notes after them.", "values": {"sites": {"C1": {"Vzz_1e21_V_per_m2": 3.5, "asymmetry": 0.1}, "C2": {"Vzz_1e21_V_per_m2": 2.03, "asymmetry": 0.14}, "C3": {"Vzz_1e21_V_per_m2": 3.35, "asymmetry": 0.69}, "C4": {"Vzz_1e21_V_per_m2": 2.57, "asymmetry": 0.99}, "C5": {"Vzz_1e21_V_per_m2": 1.69, "asymmetry": 0.26}, "C6": {"Vzz_1e21_V_per_m2": 2.23, "asymmetry": 0.38}, "C7": {"Vzz_1e21_V_per_m2": 2.48, "asymmetry": 0.84}, "C8": {"Vzz_1e21_V_per_m2": 2.77, "asymmetry": 0.01}, "C9": {"Vzz_1e21_V_per_m2": -2.5, "asymmetry": 0.99}, "C10": {"Vzz_1e21_V_per_m2": -2.59, "asymmetry": 0.15}, "C11": {"Vzz_1e21_V_per_m2": 2.58, "asymmetry": 0.79}, "C12": {"Vzz_1e21_V_per_m2": 2.72, "asymmetry": 0.05}, "C13": {"Vzz_1e21_V_per_m2": -2.76, "asymmetry": 0.58}, "C14": {"Vzz_1e21_V_per_m2": -2.49, "asymmetry": 0.1}, "C15": {"Vzz_1e21_V_per_m2": 2.46, "asymmetry": 0.35}, "H1": {"Vzz_1e21_V_per_m2": 2.37, "asymmetry": 0.12, "isotope": "2H", "quadrupole_coupling_size_MHz": 0.164, "highest_NQR_line_MHz": 0.128}, "H2": {"Vzz_1e21_V_per_m2": 2.91, "asymmetry": 0.06, "isotope": "2H", "quadrupole_coupling_size_MHz": 0.201, "highest_NQR_line_MHz": 0.154}, "H3": {"Vzz_1e21_V_per_m2": 2.2, "asymmetry": 0.16, "isotope": "2H", "quadrupole_coupling_size_MHz": 0.152, "highest_NQR_line_MHz": 0.12}, "H4": {"Vzz_1e21_V_per_m2": 2.87, "asymmetry": 0.07, "isotope": "2H", "quadrupole_coupling_size_MHz": 0.198, "highest_NQR_line_MHz": 0.152}, "H5": {"Vzz_1e21_V_per_m2": 2.8, "asymmetry": 0.07, "isotope": "2H", "quadrupole_coupling_size_MHz": 0.194, "highest_NQR_line_MHz": 0.149}, "H6": {"Vzz_1e21_V_per_m2": 2.88, "asymmetry": 0.07, "isotope": "2H", "quadrupole_coupling_size_MHz": 0.199, "highest_NQR_line_MHz": 0.153}, "H7": {"Vzz_1e21_V_per_m2": 2.88, "asymmetry": 0.07, "isotope": "2H", "quadrupole_coupling_size_MHz": 0.199, "highest_NQR_line_MHz": 0.153}, "H8": {"Vzz_1e21_V_per_m2": 1.76, "asymmetry": 0.14, "isotope": "2H", "quadrupole_coupling_size_MHz": 0.122, "highest_NQR_line_MHz": 0.096}, "H9": {"Vzz_1e21_V_per_m2": 3.64, "asymmetry": 0.1, "isotope": "2H", "quadrupole_coupling_size_MHz": 0.251, "highest_NQR_line_MHz": 0.195}, "H10": {"Vzz_1e21_V_per_m2": 3.93, "asymmetry": 0.11, "isotope": "2H", "quadrupole_coupling_size_MHz": 0.272, "highest_NQR_line_MHz": 0.211}, "O1": {"Vzz_1e21_V_per_m2": 12.3, "asymmetry": 0.16, "isotope": "17O", "quadrupole_coupling_size_MHz": 7.64, "highest_NQR_line_MHz": 2.28}, "O2": {"Vzz_1e21_V_per_m2": -12.9, "asymmetry": 0.59, "isotope": "17O", "quadrupole_coupling_size_MHz": 7.96, "highest_NQR_line_MHz": 2.25}, "O3": {"Vzz_1e21_V_per_m2": -12.6, "asymmetry": 0.49, "isotope": "17O", "quadrupole_coupling_size_MHz": 7.79, "highest_NQR_line_MHz": 2.24}, "O4": {"Vzz_1e21_V_per_m2": -14.4, "asymmetry": 0.04, "isotope": "17O", "quadrupole_coupling_size_MHz": 8.94, "highest_NQR_line_MHz": 2.68}, "O5": {"Vzz_1e21_V_per_m2": -13.6, "asymmetry": 0.86, "isotope": "17O", "quadrupole_coupling_size_MHz": 8.4, "highest_NQR_line_MHz": 2.27}, "N1": {"Vzz_1e21_V_per_m2": 3.78, "asymmetry": 0.96, "isotope": "14N", "quadrupole_coupling_size_MHz": 1.87, "highest_NQR_line_MHz": 1.85}, "N2": {"Vzz_1e21_V_per_m2": 3.83, "asymmetry": 0.53, "isotope": "14N", "quadrupole_coupling_size_MHz": 1.89, "highest_NQR_line_MHz": 1.67}, "Cl1": {"Vzz_1e21_V_per_m2": 37.0, "asymmetry": 0.18, "Vzz_axis": "towards a neighbouring C", "isotope": "35Cl", "quadrupole_coupling_size_MHz": 73.2, "highest_NQR_line_MHz": 36.8}, "Cl2": {"Vzz_1e21_V_per_m2": 37.8, "asymmetry": 0.17, "Vzz_axis": "towards a neighbouring C", "isotope": "35Cl", "quadrupole_coupling_size_MHz": 74.8, "highest_NQR_line_MHz": 37.6}, "Cl3": {"Vzz_1e21_V_per_m2": 37.4, "asymmetry": 0.15, "Vzz_axis": "towards a neighbouring C", "isotope": "35Cl", "quadrupole_coupling_size_MHz": 73.9, "highest_NQR_line_MHz": 37.1}, "Cl4": {"Vzz_1e21_V_per_m2": 37.5, "asymmetry": 0.19, "Vzz_axis": "towards a neighbouring C", "isotope": "35Cl", "quadrupole_coupling_size_MHz": 74.1, "highest_NQR_line_MHz": 37.3}}}, "structure": {"cell": {"a": 6.794, "b": 8.434, "c": 15.056, "alpha": 84.09, "beta": 84.04, "gamma": 72.7}, "sites": [["C", "2i", 0.0206, 0.0568, 0.3167], ["C", "2i", 0.1142, 0.8885, 0.2789], ["C", "2i", 0.1448, 0.7648, 0.438], ["C", "2i", 0.1477, 0.8711, 0.1871], ["C", "2i", 0.1675, 0.7471, 0.3386], ["C", "2i", 0.1998, 0.4727, 0.8605], ["C", "2i", 0.2273, 0.7137, 0.154], ["C", "2i", 0.23, 0.3398, 0.9249], ["C", "2i", 0.241, 0.5896, 0.3063], ["C", "2i", 0.2392, 0.4332, 0.7717], ["C", "2i", 0.2695, 0.5717, 0.214], ["C", "2i", 0.2964, 0.1737, 0.9019], ["C", "2i", 0.2867, 0.4307, 0.6248], ["C", "2i", 0.3028, 0.2674, 0.7488], ["C", "2i", 0.3329, 0.1341, 0.8136], ["H", "2i", 0.0601, 0.1504, 0.467], ["H", "2i", 0.1497, 0.6009, 0.8777], ["H", "2i", 0.1994, 0.6607, 0.6862], ["H", "2i", 0.2038, 0.3648, 0.9951], ["H", "2i", 0.3008, 0.4738, 0.5553], ["H", "2i", 0.3183, 0.074, 0.9547], ["H", "2i", 0.3791, 0.0065, 0.7953], ["H", "2i", 0.3794, 0.1624, 0.6215], ["H", "2i", 0.3943, 0.0631, 0.3797], ["H", "2i", 0.3835, 0.9103, 0.6367], ["O", "2i", 0.0488, 0.1672, 0.5332], ["O", "2i", 0.1275, 0.0973, 0.3688], ["O", "2i", 0.1552, 0.8598, 0.7051], ["O", "2i", 0.2904, 0.7188, 0.4842], ["O", "2i", 0.4651, 0.9747, 0.6015], ["N", "2i", 0.2313, 0.5308, 0.6919], ["N", "2i", 0.3283, 0.2727, 0.6566], ["Cl", "2i", 0.0949, 0.0453, 0.1132], ["Cl", "2i", 0.2717, 0.6938, 0.0411], ["Cl", "2i", 0.2898, 0.4152, 0.3801], ["Cl", "2i", 0.3548, 0.3769, 0.1752]], "relaxed_in": "r²SCAN+rVV10", "starting_structure": "a measured one from the Crystallography Open Database"}, "ground_state": {"method": "r²SCAN+rVV10", "program": "dft", "energy_above_hull_meV_per_atom": 235, "magnetic_order": "none"}, "notes_on_the_results": {"notes": ["By Löwdin's projections, Cl2's p orbital along the axis of Vzz holds 1.24 electrons, and the two across it 1.93 each on average; Cl3's p orbital along the axis of Vzz holds 1.24 electrons, and the two across it 1.92 each on average; Cl4's p orbital along the axis of Vzz holds 1.24 electrons, and the two across it 1.93 each on average. These counts move charge from anions to cations, so they compare only between sites with like neighbours, and to about 0.03 electron. In our tests such counts followed large changes of a gradient, but not always those of about 10%.", "Where the asymmetry is near 1, Vzz's sign and axis say little.", "The remaining notes are on the crystal's structure and ground state.", "Its volume ends 6% smaller than in the measured structure from which it began. The calculation leaves out thermal and zero-point expansion."]}, "run_times": {"this_property": ["r²SCAN+rVV10 single point with electric field gradients (72 atoms, 60 k-points): 39 s on 16 vCPUs (Intel Xeon).", "r²SCAN+rVV10 single point (72 atoms, 60 k-points): 80 s on 16 vCPUs (Intel Xeon).", "Together these used 32 vCPU-minutes."]}}